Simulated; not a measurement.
{"step": "cyclo[C(CH2CO)CHCHCHCH]* → cyclo[C(CH2C)CHCHCHCH]* + O*", "face": "Ir(100)", "about": "Part of a network of reactions for the thermal atomic layer deposition of Ir on itself. The slab was cut from the crystal at rev-vdW-DF2's lattice (a = 3.859 Å), and is 7.7 Å thick, with its lowest 60% of atoms held. In rev-vdW-DF2 its surface energy is 22% above that of the lowest face that was tried, (111). In rev-vdW-DF2's tests of this slab with Cl, CO and an adatom, a finer k-mesh than the energies' moved an energy of adsorption by up to 0.009 eV (0.5%), a wider cell (where the site was the same) by 0.02 eV (0.9%), and more held layers by 0.06 eV (3.3%), where the percentages are of those energies' mean size. This face is as it was cut. A real clean Ir(100) takes on a denser, nearly hexagonal top layer, which many adsorbates undo, and which wasn't calculated.", "method": "Plane-wave PAW DFT in our DFT code. rev-vdW-DF2 made the structures and vibrations, from starts that learned potentials proposed, and r²SCAN+rVV10, optB88-vdW and RPBE are single points on those structures. optB88-vdW is close kin to rev-vdW-DF2, so their agreement shows little, and RPBE has no dispersion, so it binds large fragments too weakly. A star marks what is adsorbed. Each fragment is alone in its cell on a clean face, where a film that grows is crowded and rough. Energies are electronic, with no zero-point energy unless they say so. The slab is Ir80, with its lowest 48 atoms held, in a cell of 1.19 nm² by 25 Å, with a dipole correction. Its k-mesh is 2×2 shifted for structures and 3×3 shifted for energies, which are extrapolated from a Gaussian smearing of 0.2 eV. Each energy had a search for lower electronic states. rev-vdW-DF2's also tested for a magnet, and the other methods have spin only where it found one. Wavenumbers are with the slab held still, so by the reduced mass the stretch of a bond to one of its atoms is too low, by up to about half where that atom is much the lighter. Reactants and products are each at their lowest found, and apart, from runs that aren't among those timed here. Atoms count as bonded within 1.22 times the sum of their covalent radii plus 0.1 Å, and hollows of different stacking aren't told apart.", "search": "The learned potential PET-MAD began 18 scans and 40 guesses with the bonds half made, and refined the lowest, which it also tried at 24 other places. Another learned potential climbed from 32 copies of the lowest tops. DFT tried 4 of the lowest paths, and a lower one may exist. Moves between sites and conformers are taken to be faster than the step. One calculator jumped between all these structures, which is the likely cause of any warning on its trajectory's energy.", "known_errors": ["Against 15 barriers of small molecules on Ru, Rh, Ir and NiAl, derived from measurements (three are those of functionals that match molecular beams, one of them RPBE), the mean absolute error was 0.41 eV (46% of the mean size) in rev-vdW-DF2, 0.50 (55%) in r²SCAN+rVV10, 0.35 (39%) in optB88-vdW and 0.16 (18%) in RPBE. On average rev-vdW-DF2 put the 7 from the gas 0.56 eV (77%) too low, the 5 splittings on the surface 0.29 eV (31%) too low and the 3 recombinations 0.28 eV (22%) too high. In rev-vdW-DF2, 29 differences between them of over 0.2 eV (0.87 on average) were 58% off, and 86% had the right sign. So rev-vdW-DF2 missed our pass mark (0.2 eV and 25%, with differences under 50% off and 85% right in sign). RPBE met it. Trends between faces are barely tested. No measured case had a halogen, a precursor or a large ligand, or was on Mo or a silicide.", "A random 162 steps were searched again on PET-MAD alone, about three times as hard and from another seed. In rev-vdW-DF2 its top was over 0.1 eV lower (about 14% of a typical barrier) in 24, and that much higher in 11. Only 10 of the lower ones were converged saddles that lead to the products, and those were at most 0.5 eV lower.", "As a test of the program alone, VASP made r²SCAN+rVV10 single points on the same structures for 1099 steps of smaller fragments without spin. Its barriers differed from our DFT code's by a mean 0.004 eV (0.6% of their mean size), and by at most 0.03."], "outcome": "The top is a saddle that was converged on DFT's forces, with a negative curvature along its mode. DFT relaxations from its two sides gave the structures before and after it. Those could stop at 0.05 eV/Å, so either may be a shelf and no true minimum.", "top_above_the_reactants_eV": {"rev-vdW-DF2": 0.86, "r²SCAN+rVV10": 0.88, "optB88-vdW": 0.88, "RPBE": 0.98, "range": "0.12 eV, 13% of their mean size (0.02 eV without RPBE)"}, "reaction_energy_eV": {"rev-vdW-DF2": 0.01, "r²SCAN+rVV10": -0.06, "optB88-vdW": 0.01, "RPBE": 0.07, "range": "0.13 eV, of values near zero (0.07 eV without RPBE)", "signs": "differ, but only by RPBE's"}, "rates": {"about": "By transition-state theory, at kT/h over the highest in free energy of the top and the two sides, with no tunnelling, diffusion or count of equivalent paths. Where two fragments meet, a constant is per site, and is to be multiplied by both coverages. The adsorbate's atoms vibrate harmonically on a rigid slab, with imaginary modes and those under 50 cm⁻¹ raised to that, which understates the entropy of what is loosely bound.", "°C": [200, 300, 400], "forward": {"rev-vdW-DF2_zero_point_change_to_the_top_eV": -0.06, "rev-vdW-DF2_prefactor_over_the_top_at_300_°C_per_s": "5.7e+12", "log10_rate_constant_per_s": {"rev-vdW-DF2": [4.2, 5.7, 6.8], "r²SCAN+rVV10": [4.0, 5.5, 6.6], "optB88-vdW": [4.0, 5.6, 6.7], "RPBE": [2.9, 4.7, 5.9], "range": [1.3, 1.0, 0.9], "range_without_RPBE": [0.2, 0.2, 0.2]}}, "backward": {"rev-vdW-DF2_zero_point_change_to_the_top_eV": -0.03, "rev-vdW-DF2_prefactor_over_the_top_at_300_°C_per_s": "7.0e+12", "log10_rate_constant_per_s": {"rev-vdW-DF2": [4.0, 5.6, 6.7], "r²SCAN+rVV10": [3.1, 4.8, 6.0], "optB88-vdW": [3.9, 5.5, 6.6], "RPBE": [3.4, 5.1, 6.3], "range": [0.9, 0.8, 0.7], "range_without_RPBE": [0.9, 0.8, 0.7]}}}, "in_rev-vdW-DF2": {"apart": {"cyclo[C(CH2CO)CHCHCHCH]*": "O to 1 Ir; C to 1 Ir (×6)", "cyclo[C(CH2C)CHCHCHCH]*": "C to 2 Ir; C to 1 Ir (×4)", "O*": "O to 2 Ir"}, "along_the_path": {"before": {"eV_against_the_top_on_the_structures_mesh": -0.83, "parting_O1–C2_Å": 1.38, "bonded": "O to 2 Ir; C to 2 Ir; C to 1 Ir (×5)"}, "top": {"eV_against_the_top_on_the_structures_mesh": 0.0, "parting_O1–C2_Å": 2.07, "bonded": "O to 2 Ir; C to 2 Ir; C to 1 Ir (×5)"}, "after": {"eV_against_the_top_on_the_structures_mesh": -0.29, "parting_O1–C2_Å": 2.87, "bonded": "O to 2 Ir; C to 2 Ir; C to 1 Ir (×5)"}}, "at_the_top": {"bonds_to_the_slab_Å": {"O1–Ir(s)": [1.99, 1.99], "C2–Ir(s)": [1.91, 2.01], "C6–Ir(s)": [2.17], "C7–Ir(s)": [2.17], "C9–Ir(s)": [2.14], "C11–Ir(s)": [2.32], "C13–Ir(s)": [2.29]}, "own_bonds_Å": {"C2–C3": 1.49, "C3–C6": 1.54, "C6–C7": 1.5, "C7–C9": 1.51, "C9–C11": 1.47, "C6–C13": 1.47, "C11–C13": 1.43}, "bader_charge_e": -0.92, "bader_charges_e": {"O1": -0.76, "C2": -0.19, "C3": 0.07, "C6": -0.07, "C7": -0.1, "C9": -0.09, "C11": -0.09, "C13": -0.09}, "work_function_eV": {"clean": 5.81, "with_it": 4.72}, "d_band_centre_of_the_bonded_atoms_when_clean_eV": -2.02, "largest_move_of_a_slab_atom_Å": 0.13, "wavenumbers_cm-1": "384i 103 133 162 286 301 324 374 396 418 447 514 536 571 609 693 747 788 798 808 841 884 909 919 965 1029 1049 1083 1122 1190 1208 1215 1256 1311 1339 1378 2935 2994 2998 3037 3096 3115", "structure_Å": "O1 0.00 0.00 1.44; C2 -0.07 -2.07 1.43; C3 0.58 -2.45 2.72; H4 -0.03 -3.16 3.30; H5 0.81 -1.57 3.34; C6 1.84 -3.10 2.13; C7 2.03 -4.58 2.04; H8 1.41 -5.20 2.71; C9 3.51 -4.83 2.05; H10 3.90 -5.67 2.64; C11 4.17 -3.51 2.16; H12 5.19 -3.40 2.52; C13 3.18 -2.48 2.20; H14 3.34 -1.48 2.61; Ir(s) -1.43 0.31 0.10; Ir(s) 1.43 0.32 0.09; Ir(s) -1.41 -2.44 0.11; Ir(s) 1.40 -2.43 0.10; Ir(s) 1.40 -5.16 0.04; Ir(s) 4.10 -5.19 0.03; Ir(s) 4.12 -2.41 0.11"}}, "run_times": ["a search for a fragment's poses with the learned potential PET-MAD (94 atoms): 1,202 s on 16 vCPUs (Intel Xeon).", "a search for a step's saddles with the learned potential PET-MAD (94 atoms): 1,303 s on 16 vCPUs (Intel Xeon).", "rev-vdW-DF2 search for a saddle and its ends in our DFT code, with the learned potential PET-MAD choosing the steps, 2 runs (94 atoms): 459 to 1,106 s each on 16 vCPUs (AMD EPYC, Intel Xeon).", "rev-vdW-DF2 relaxation of a slab in our DFT code (80 atoms): 58 s on 16 vCPUs (Intel Xeon).", "rev-vdW-DF2 single point on a slab in our DFT code, with a search for lower electronic states, 3 runs (80 to 94 atoms): 29 to 763 s each on 16 vCPUs (AMD EPYC, Intel Xeon).", "r²SCAN+rVV10 single point on a slab in our DFT code, with a search for lower electronic states, 2 runs (80 to 94 atoms): 193 to 554 s each on 16 vCPUs (AMD EPYC, Intel Xeon).", "optB88-vdW single point on a slab in our DFT code, with a search for lower electronic states, 2 runs (80 to 94 atoms): 49 to 91 s each on 16 vCPUs (AMD EPYC, Intel Xeon).", "RPBE single point on a slab in our DFT code, with a search for lower electronic states, 2 runs (80 to 94 atoms): 48 to 56 s each on 16 vCPUs (AMD EPYC).", "searches for saddles and their ends with a learned potential, and not DFT (94 atoms): 5 s on one shared H100.", "rev-vdW-DF2 force constants of an adsorbate by finite differences in our DFT code, 3 runs (94 atoms): 608 to 2,785 s each on 16 vCPUs (AMD EPYC, Intel Xeon)."]}